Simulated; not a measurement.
{"material": "amorphous La₄₀Ta₃₆Nb₂₄ oxide", "family": "optical oxide films and glasses", "design": {"base": "Ta", "second": "Nb", "second_percent": 24, "third": "La", "third_percent": 40, "fourth": null, "fourth_percent": 0}, "nominal_atomic_percent": {"La": 12.9, "Nb": 7.74, "O": 67.74, "Ta": 11.61}, "method": "One cell of this glass, which learned potentials quenched from the melt and DFT then relaxed. One cell's values scatter about the glass's. Springs kept the hot anions from pairing. So fast a quench leaves more disorder than a real glass has, and the composition may really crystallise or unmix. VASP then calculated the cells in r²SCAN+rVV10 at one k-point, without spin. A cell counts as relaxed if no force is over 0.15 eV/Å. A learned potential proposes how the ions follow a strain or a field, and directions in which it slides are pinned. That can leave one cell's modulus a fifth too high. The moduli are Voigt's averages, an upper bound. Neighbours are counted within 1.32 times the cation's usual distance to its three nearest anions, and their means are over the cations. The mean bond length averages each kind of bond's median. The formation energy is from the elements' crystals and molecules, whose runs had their own cutoff and k-meshes, with no correction. The electrons' responses are plain r²SCAN's. The spectrum is of independent electrons on a finer mesh, with the empty bands raised by HSE06's shift. Tauc's line is fitted where α is 30,000 to 200,000 per cm, and no gap is given where it ends well below the cells' lowest transitions. The index is at 633 nm, from ε∞ in a finite field, with that spectrum's dispersion.", "check_against_measurements": {"summary": "Against measurements on dense films and bulk glasses of oxides and oxynitrides, this method's mean error, and its root-mean-square error in a change, were: density 1% low and 5% (45 cases); Young's modulus 18% low and 21% (29 cases); index 1% high and 3% (34 cases); dielectric constant κ 3% low and 37% (76 cases); Tauc gap 13% low and 23% (31 cases, and 1 with no value). Over amorphous materials of all sorts, they were 1% high and 2% for 50 bond lengths, and 1% high and 13% for 53 coordination numbers. No formation energy or thermal conductivity was compared.", "properties": {"density": {"bar": "met", "least_change_taken_as_resolved": "12%"}, "Young's modulus": {"bar": "missed, with an error in a change of 21% (23% among films), against a bar of 11% and 64% for predicting no change", "least_change_taken_as_resolved": "26%"}, "refractive index": {"bar": "missed, with an error in a change of 4.1% among films, against a bar of 3.5% and 19% for predicting no change", "least_change_taken_as_resolved": "7%"}, "dielectric constant κ": {"bar": "missed, with an error in a change of 37% (45% among films), against a bar of 15% and 90% for predicting no change", "least_change_taken_as_resolved": "57%"}, "Tauc gap": {"bar": "missed, with an error in a change of 23%, against a bar of 9% and 39% for predicting no change", "least_change_taken_as_resolved": "26%"}, "mean bond length": {"bar": "missed, with an error in a change of 2.7% among films, against a bar of 2% and 22% for predicting no change", "least_change_taken_as_resolved": "4%"}, "mean coordination number": {"bar": "missed, with an error in a change of 13% (15% among films), against a bar of 10% and 69% for predicting no change", "least_change_taken_as_resolved": "17%"}}}, "known_limit": "In the comparison with measurements, five of nine films with much La or Zr had a calculated κ of 1.6 to 1.8 times the measured one, though two of LaLuO₃ had a third too little. So a rise in κ that comes from adding either may not be real.", "atoms_in_the_cell": {"La": 12, "Nb": 8, "O": 68, "Ta": 12}, "density_g_per_cm3": 6.118, "youngs_modulus_gpa": 59.495, "mean_coordination": 6.031, "mean_bond_length_angstrom": 2.19, "formation_energy_ev_per_atom": -3.274, "static_dielectric_constant": 17.132, "refractive_index": 2.018, "tauc_gap_ev": 4.758, "bulk_modulus_gpa": 37.082, "shear_modulus_gpa": 24.134, "electronic_dielectric_constant": 3.928, "hse06_gap_between_levels_at_gamma_ev": 4.768, "failures": [], "structure_from_the_learned_potential": {"cubic_cell_side_angstrom": 11.646, "positions_angstrom": {"La": [[0.474, 5.612, 2.883], [10.143, 2.438, 4.717], [7.806, 11.556, 10.503], [7.596, 4.239, 2.639], [11.385, 11.314, 6.848], [3.171, 8.313, 1.746], [6.935, 8.807, 3.274], [0.866, 7.577, 6.654], [9.157, 7.593, 8.68], [5.577, 1.674, 8.196], [5.58, 7.454, 7.431], [4.528, 11.517, 2.78]], "Nb": [[5.245, 2.468, 0.203], [0.207, 7.733, 10.997], [2.788, 4.713, 6.131], [3.393, 6.78, 9.859], [9.044, 6.338, 5.128], [6.665, 4.963, 9.949], [8.927, 8.673, 0.483], [4.171, 5.178, 1.329]], "O": [[4.508, 8.507, 9.531], [11.567, 7.82, 9.166], [0.594, 3.26, 3.629], [10.644, 7.09, 4.327], [9.821, 4.948, 1.803], [9.103, 0.388, 5.69], [5.537, 11.285, 9.68], [10.805, 3.366, 11.318], [7.481, 10.078, 5.322], [4.861, 9.802, 0.457], [3.066, 3.361, 7.678], [10.412, 3.246, 6.931], [3.699, 0.311, 7.696], [4.858, 5.793, 9.237], [2.699, 5.929, 2.249], [6.775, 3.795, 8.598], [10.486, 6.183, 6.926], [7.303, 8.137, 1.029], [1.757, 10.001, 6.822], [2.428, 10.577, 1.641], [4.129, 2.621, 9.961], [4.564, 9.386, 6.373], [5.526, 5.282, 2.55], [0.903, 8.079, 2.728], [6.804, 11.338, 3.141], [4.217, 6.72, 0.167], [9.774, 0.992, 11.209], [8.142, 4.718, 11.272], [5.564, 4.422, 11.497], [2.435, 5.061, 10.199], [4.317, 5.606, 6.274], [2.309, 1.377, 2.37], [11.115, 9.139, 0.257], [0.146, 6.039, 0.303], [0.484, 3.207, 9.089], [3.586, 3.447, 1.025], [11.218, 0.689, 8.958], [10.169, 5.186, 9.446], [6.168, 2.394, 1.769], [5.971, 0.775, 5.838], [2.082, 7.956, 11.037], [11.127, 10.788, 2.708], [1.764, 5.917, 5.075], [7.94, 7.003, 6.5], [7.21, 6.59, 9.279], [4.142, 0.836, 0.505], [3.132, 0.23, 4.746], [7.126, 9.144, 8.039], [1.235, 5.139, 7.423], [9.65, 7.078, 11.218], [2.712, 7.207, 8.214], [1.775, 1.896, 10.701], [0.309, 0.609, 0.468], [3.009, 3.21, 4.925], [4.674, 9.278, 3.193], [9.436, 8.652, 2.529], [7.821, 6.623, 3.773], [8.746, 10.703, 1.039], [2.566, 10.884, 10.601], [7.763, 2.304, 4.176], [9.727, 9.74, 7.487], [0.548, 1.11, 5.158], [7.704, 0.311, 8.145], [8.61, 9.355, 10.41], [11.374, 9.436, 5.204], [6.555, 1.907, 10.643], [9.721, 1.595, 2.406], [9.144, 4.555, 4.701]], "Ta": [[11.448, 1.758, 10.426], [2.255, 0.36, 0.507], [1.859, 1.938, 4.092], [10.212, 0.208, 1.389], [4.323, 10.147, 10.415], [11.115, 4.59, 7.922], [8.036, 10.419, 7.103], [11.09, 8.995, 3.423], [3.38, 10.792, 6.344], [7.39, 0.556, 4.709], [10.006, 5.046, 11.578], [2.489, 3.357, 9.462]]}}, "structure_relaxed_by_dft": {"cubic_cell_side_angstrom": 11.545, "positions_angstrom": {"La": [[0.415, 5.542, 2.91], [9.995, 2.324, 4.78], [7.939, 0.024, 10.163], [7.549, 4.048, 2.639], [11.525, 11.146, 6.897], [3.103, 8.236, 1.814], [6.788, 8.641, 3.199], [0.997, 7.549, 6.628], [9.13, 7.531, 8.613], [5.441, 1.696, 8.106], [5.579, 7.356, 7.417], [4.496, 11.473, 2.664]], "Nb": [[5.194, 2.411, 0.177], [0.236, 7.734, 10.947], [2.837, 4.64, 6.046], [3.402, 6.735, 9.854], [8.959, 6.261, 5.068], [6.64, 4.836, 9.866], [8.847, 8.682, 0.458], [4.14, 5.092, 1.399]], "O": [[4.54, 8.438, 9.559], [11.541, 7.816, 9.096], [0.496, 3.214, 3.646], [10.479, 7.106, 4.232], [9.72, 4.943, 1.817], [8.961, 0.257, 5.547], [5.581, 11.211, 9.656], [10.925, 3.458, 11.274], [7.401, 9.831, 5.217], [4.808, 9.74, 0.579], [3.136, 3.259, 7.557], [10.213, 3.243, 6.921], [3.65, 0.258, 7.644], [4.844, 5.699, 9.257], [2.664, 5.844, 2.312], [6.695, 3.758, 8.425], [10.47, 6.156, 6.811], [7.226, 8.083, 0.937], [1.965, 9.893, 6.585], [2.339, 10.471, 1.634], [4.078, 2.638, 9.878], [4.682, 9.239, 6.359], [5.487, 5.128, 2.637], [0.846, 8.073, 2.682], [6.82, 11.186, 3.023], [4.198, 6.644, 0.25], [9.569, 1.308, 11.22], [8.155, 4.567, 11.136], [5.597, 4.363, 11.499], [2.377, 5.033, 10.126], [4.368, 5.527, 6.192], [2.189, 1.403, 2.263], [11.026, 9.139, 0.295], [0.191, 6.059, 0.374], [0.465, 3.103, 8.931], [3.548, 3.384, 1.004], [10.846, 0.639, 8.958], [10.169, 5.19, 9.371], [6.023, 2.177, 1.793], [5.544, 0.39, 5.554], [2.114, 7.937, 10.985], [10.913, 10.845, 2.723], [1.765, 5.879, 5.07], [7.889, 6.888, 6.478], [7.21, 6.47, 9.267], [4.049, 0.794, 0.402], [3.025, 0.267, 4.591], [7.161, 9.047, 7.983], [1.326, 5.023, 7.408], [9.599, 7.065, 11.128], [2.796, 7.156, 8.156], [1.739, 1.856, 10.555], [0.193, 0.592, 0.423], [3.009, 3.181, 4.785], [4.556, 9.251, 3.286], [9.272, 8.693, 2.503], [7.7, 6.506, 3.743], [8.634, 10.726, 0.935], [2.519, 10.753, 10.475], [7.474, 2.25, 4.344], [9.749, 9.669, 7.419], [0.536, 1.131, 5.243], [7.532, 0.323, 7.826], [8.603, 9.34, 10.266], [11.315, 9.403, 5.171], [6.536, 1.949, 10.501], [9.401, 1.76, 2.458], [9.134, 4.482, 4.613]], "Ta": [[11.296, 1.797, 10.341], [2.147, 0.34, 0.478], [1.815, 1.885, 4.046], [9.985, 0.389, 1.42], [4.331, 10.102, 10.404], [11.04, 4.577, 7.826], [8.045, 10.271, 6.941], [10.955, 9.009, 3.394], [3.622, 10.738, 6.164], [7.197, 0.432, 4.655], [9.962, 5.057, 11.503], [2.432, 3.351, 9.32]]}}, "run_times": ["melt and quench on the learned potential PET-MAD-S 1.6 (with VASP's single points, to correct its pressure), 6 runs (99 to 100 atoms): 4,170 to 5,078 s each on 4 vCPUs (Intel Xeon).", "r²SCAN+rVV10 relaxation in VASP, 6 runs (99 to 100 atoms): 1,558 to 4,503 s each on 16 vCPUs (AMD EPYC).", "r²SCAN response to a field in VASP, 4 runs (99 to 100 atoms): 3,060 to 4,187 s each on 16 vCPUs (AMD EPYC, Intel Xeon).", "r²SCAN+rVV10 force constants in VASP, 4 runs (99 to 100 atoms): 716 to 1,283 s each on 16 vCPUs (AMD EPYC, Intel Xeon).", "r²SCAN+rVV10 elastic constants in VASP, 6 runs (99 to 100 atoms): 1,280 to 1,874 s each on 16 vCPUs (AMD EPYC, Intel Xeon).", "HSE06 levels in VASP, 4 runs (99 to 100 atoms): 424 to 505 s each on 16 vCPUs (AMD EPYC).", "r²SCAN optical spectrum in VASP, 4 runs (99 to 100 atoms): 866 to 1,500 s each on 16 vCPUs (AMD EPYC, Intel Xeon)."]}